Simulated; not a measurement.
{"formula": "Ba3P4O13", "space_group": "P-1", "property": "band gap under pressure", "method": {"name": "r²SCAN, from cells of slightly less and more volume with the shape and atoms relaxed, at 0 K", "program": "dft", "known_error": "In our tests of r²SCAN on nine mostly stiff crystals without moments, the gap's dE/d ln V was on average 1.0 eV from the measured one and its dE/dP 7 meV per GPa, though a soft crystal's error per GPa can be many times that."}, "notes": ["The remaining notes are on the crystal's structure and ground state.", "The gap in r²SCAN is typically 20 to 30% too narrow, by our tests."], "structure": {"cell": {"a": 7.592, "b": 8.655, "c": 10.611, "alpha": 108.08, "beta": 104.58, "gamma": 102.47}, "sites": [["Ba", "1a", 0, 0, 0], ["Ba", "1f", 0.5, 0, 0.5], ["Ba", "2i", 0.1327, 0.221, 0.7287], ["Ba", "2i", 0.3492, 0.7695, 0.7707], ["P", "2i", 0.1626, 0.5413, 0.366], ["P", "2i", 0.1741, 0.2047, 0.3641], ["P", "2i", 0.3418, 0.8191, 0.1453], ["P", "2i", 0.3481, 0.4802, 0.1355], ["O", "2i", 0.0314, 0.8847, 0.7408], ["O", "2i", 0.0383, 0.5155, 0.7338], ["O", "2i", 0.1925, 0.4091, 0.439], ["O", "2i", 0.2021, 0.8363, 0.224], ["O", "2i", 0.2051, 0.1439, 0.4851], ["O", "2i", 0.2153, 0.3074, 0.0318], ["O", "2i", 0.2303, 0.715, 0.483], ["O", "2i", 0.3011, 0.6136, 0.0688], ["O", "2i", 0.3112, 0.5418, 0.283], ["O", "2i", 0.3114, 0.8841, 0.0267], ["O", "2i", 0.3245, 0.2027, 0.2947], ["O", "2i", 0.4421, 0.4983, 0.8221], ["O", "2i", 0.4489, 0.1035, 0.7558]], "relaxed_in": "r²SCAN", "starting_structure": "a measured one from the Crystallography Open Database"}, "values": {"gap_slope_with_pressure_meV_per_GPa": 79.6, "gap_slope_with_log_volume_eV": -3.93, "least_direct_gap_slope_with_log_volume_eV": -3.95, "hydrostatic_bulk_modulus_GPa": 49.3}, "ground_state": {"method": "r²SCAN", "program": "dft", "energy_above_hull_meV_per_atom": 1, "band_gap_eV": 6.02, "magnetic_order": "none"}, "notes_on_the_results": {"notes": ["With 2% less and more volume (steps of 0.02 in ln V), and the shape and atoms relaxed, the pressure changes by +1.01 and −0.97 GPa, which is a bulk modulus of 49.3 GPa. Each 1% of volume changes a by 0.21%, b by 0.35% and c by 0.29%, and the angles too.", "The r²SCAN gap changes by +77 meV when squeezed and by −80 meV when stretched, so dE/d ln V is −3.93 eV and dE/dP is 79.6 meV per GPa.", "The least direct gap changes by +78 meV when squeezed and by −80 meV when stretched, so its dE/d ln V is −3.95 eV and its dE/dP is 80.0 meV per GPa."]}, "run_times": {"this_property": ["r²SCAN relaxation in a fixed cell, 11 runs (40 atoms, 80 k-points): from 68 s (4 steps) to 3.5 min (8 steps) on 16 vCPUs (AMD EPYC), summing to 22 min.", "r²SCAN single point with band energies, 3 runs (40 atoms, 18 k-points, bands at 64 k-points): 28 to 30 s each on 16 vCPUs (AMD EPYC), summing to 86 s.", "Together these used 6.1 vCPU-hours."]}}